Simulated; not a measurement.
{"series": "Guests put into the same voids of amorphous Ta₅₀N₃₂O₁₈, in which only the guest changes", "guest": "Be", "host": "amorphous Ta₅₀N₃₂O₁₈", "what": "One extra Be atom, put in turn into each cell's roomiest void and the roomiest that lies 4.5 Å or more from that, and the lowest way that was found out of the place in which it comes to rest. That can be the site of a host atom, which it has pushed away. These are single hops, often uphill or with neighbours moving too, and not a path across the film.", "method": "Plane-wave PAW DFT in our DFT code, in neutral cells at the host's own lattice, with a Gaussian smearing of 0.1 eV and no vibrational terms. r²SCAN relaxed the atoms to about 0.025 eV/Å, and ran climbing-image elastic bands to 0.06, at the one k-point (¼, ¼, ¼) and without the program's default test that a top has only one unstable direction. Its energies are single points with a search for lower electronic states, on a shifted 2×2×2 mesh, with a smooth cutoff centred on 540 eV, and are extrapolated to no smearing. PBEsol and RPBE have the same structures, scaled to the host's volume in that functional, with no relaxation or search of their own, so a very low barrier can come out negative. They start from r²SCAN's state, or for a foreign guest from V to Ni afresh, with a moment on it.", "search": "The learned potential PET-MAD-S 1.6 let the guest fall, up to six times, to any lower state that it found within 2 Å or behind a barrier under 0.3 eV. It then pulled it in up to 16 directions until it rested in a well 2 Å or more away, and relaxed up to six of those paths. r²SCAN ran up to four of the lowest. From r²SCAN's start, another learned potential then made bands to up to 32 points around the guest, and r²SCAN ran up to three of the lowest. Where r²SCAN met a lower start, both searches proposed again from there, for up to six rounds in all. r²SCAN's lowest band from the last start that moves the guest 1.8 Å or more is given, with any that ends in a well preferred.", "definitions": "The solution energy is the cell's with the guest, less the host's and that of an atom of the guest's element. Where the host relaxed to a lower state once the guest was taken out, that state is the reference (host_settled_by_eV). The barrier is the path's top over its start, and the top over the element is the sum of those two. Any settling of the glass along the path counts in its top and end. An element's reference is its crystal, relaxed in each functional: hexagonal close-packed Be. A rate is (kT/h) exp(−barrier/kT), with that prefactor assumed, for a guest that is already at the start. It ignores the hop back, and so is no rate of diffusion. Neighbours lie within 0.45 Å of the sum of the two covalent radii. Charges and volumes are Bader's, and are null where the program warned of unstable basins at or beside the guest, and for Be, whose charges proved erratic. Moments are Hirshfeld's, and in a host that is otherwise no magnet a small one on the cell alone may be an artefact. atoms_near lists those within 3.6 Å of the guest, by their x, y and z from it in Å. band is at the one k-point, and gives each image's distance of the guest from its start in Å, and its energy in eV. Of the other bands, an unfinished one was usually stopped as too high, so its top is no saddle, and one to no well ends under 0.05 eV below its top. band's_warnings are the program's own codes. estimated_change_at_a_relaxed_volume_eV comes from the pressures and the bulk modulus, and isn't included in any value.", "lab_check": "This missed its check. It rests on three loose measurements of Cu's activation energy, with a mark of 25% on average. The last probably includes the energy of solution, and our mean top over the element is 58% under it. We found no value that we could use for amorphous Ta–N, Ta–Si–N, Ti–Si–N, W–N or a carbide. In 32 scored cases in metallic glasses the same barrier was on average 53% off, and too low in all. So these single hops' barriers and rates shouldn't be taken for those of long-range diffusion. No solution energy was checked.", "known_errors": "Sites differ, so in nitrides and carbides a case's mean solution energy has a standard error of about 0.24 eV (34% of its typical size), and its mean barrier one of 0.23 eV (18%). In other hosts those are 0.16 eV (26%) and 0.18 eV (16%). A missed path leaves a barrier too high, and a missed site leaves a solution energy too high and usually its barrier too low. A settling of the glass that no run exposed counts as binding, and leaves a solution energy too low. The later rounds of the search lowered the first round's top by over 0.1 eV in 161 of 791 voids. In 5% of hops the motion across the top is chiefly the host's, so the barrier of the guest's own step may differ. In 15 cases, a search twice as hard from another seed moved 90 solution energies by a mean of 0.24 eV (31% of their mean size): 22 down and 14 up by over 0.1 eV, and at worst by 2.0. It moved 88 barriers by a mean of 0.29 eV (22% of their mean size): 22 down and 24 up by over 0.1 eV, and at worst by 2.5. It moved those 15 cases' mean barriers by a mean of 0.16 eV (12% of their mean size). Going from the one k-point to the mesh moved 1309 barriers of voids and vacancies by a mean of 0.05 eV (5% of their mean size), and a 3×3×3 mesh then moved 16 voids' barriers by a mean of 0.02 eV (1% of their mean size). VASP's r²SCAN, on the same structures, differed from 23 barriers by a mean of 0.005 eV (0.5% of their mean size). The test of a top's order left 13 voids' barriers unchanged, 12 of them in metallic glasses. Three more, in trial cells of nitrides, gave no comparison, as the repeat found a lower start. No larger cell was tried.", "the_host": {"cells": "3 periodic cells with no surface, chosen from four or five for a low energy and no strong Bragg peak, though so small a cell can be partly ordered or demixed. Learned potentials quenched them from the melt (NEP89, under 1 GPa, at about 100 and 600 K/ps; PET-MAD-S 1.6 at about 300 K/ps), with springs to keep hot anions from pairing. The learned PET-MAD-S 1.6 annealed each briefly and kept whichever of 410 or more local disturbances, swaps of unlike atoms among them, lowered it, and r²SCAN relaxed it to about zero stress. Such a glass can still settle further, and a deposited film can be more porous, less pure or crystalline.", "atoms_in_a_cell": {"N": 36, "O": 20, "Ta": 56}, "in_r²SCAN_without_spin": {"density_g_cm3": 13.16, "one_cell's_rough_bulk_modulus_GPa": 230, "states_at_the_Fermi_level_per_eV_and_atom": 0.28, "mean_Bader_charges_e": {"N": -1.71, "O": -1.29, "Ta": 1.56}}}, "over_the_voids": {"solution_energy_eV": {"count": 6, "mean": {"r²SCAN": -0.86, "PBEsol": -0.88, "RPBE": -0.56}, "r²SCAN's_range": [-2.44, 0.24], "r²SCAN's_standard_error": 0.37, "methods'_agreement_beyond_0.05_eV": {"on_each_member's_sign": {"agree": 6, "disagree": 0}, "on_each_pair's_order": {"agree": 14, "disagree": 1}}}, "barrier_eV": {"count": 6, "mean": {"r²SCAN": 1.08, "PBEsol": 1.06, "RPBE": 1.09}, "r²SCAN's_range": [0.56, 2.29], "r²SCAN's_standard_error": 0.29, "methods'_agreement_beyond_0.05_eV": {"on_each_member's_sign": {"agree": 6, "disagree": 0}, "on_each_pair's_order": {"agree": 12, "disagree": 0, "too_close_to_tell": 3}}}, "top_over_the_element_eV": {"count": 6, "mean": {"r²SCAN": 0.22, "PBEsol": 0.18, "RPBE": 0.53}, "r²SCAN's_range": [-0.55, 1.09], "r²SCAN's_standard_error": 0.26, "methods'_agreement_beyond_0.05_eV": {"on_each_member's_sign": {"agree": 4, "disagree": 2}, "on_each_pair's_order": {"agree": 14, "disagree": 0, "too_close_to_tell": 1}}}}, "voids": [{"cell": 1, "solution_energy_eV": {"r²SCAN": -0.53, "PBEsol": -0.33, "RPBE": -0.39}, "barrier_eV": {"r²SCAN": 1.62, "PBEsol": 1.69, "RPBE": 1.67}, "top_over_the_element_eV": {"r²SCAN": 1.09, "PBEsol": 1.36, "RPBE": 1.29}, "end_over_start_eV": {"r²SCAN": 0.31, "PBEsol": 0.38, "RPBE": 0.48}, "log10_of_the_hop's_rate_per_s": {"100 °C": {"r²SCAN": -8.9, "PBEsol": -10.0, "RPBE": -9.7, "spread": 1.1}, "400 °C": {"r²SCAN": 1.1, "PBEsol": 0.5, "RPBE": 0.6, "spread": 0.6}}, "in_r²SCAN": {"start's_distance_from_the_void_Å": 1.2, "at_the_start": {"neighbours": {"N": {"count": 2, "shortest_Å": 1.66, "mean_Å": 1.69}, "O": {"count": 1, "shortest_Å": 1.61, "mean_Å": 1.61}, "Ta": {"count": 5, "shortest_Å": 2.48, "mean_Å": 2.6}}, "charge_e": null, "moment_μB": 0.0, "atoms_near": "O -0.12 -0.17 1.60; N 1.41 -0.19 -0.86; N -1.15 -1.17 -0.53; Ta 0.57 1.90 -1.48; Ta -2.08 0.55 -1.30; O 1.17 2.17 0.53; Ta -0.47 -2.26 1.12; Ta 0.37 -1.83 -1.82; Ta -2.15 0.63 1.75; O 1.97 -1.93 1.45; Ta 0.83 1.99 2.51; N -2.71 2.00 0.17; O 2.34 0.66 2.46; N 0.59 -3.41 -0.13; Ta 2.03 0.24 -2.88; Ta 1.22 -1.12 3.14"}, "host_atoms_displaced_over_1_Å_at_the_start": {"N": 1}, "rise_in_the_cell's_pressure_on_insertion_GPa": 1.1, "estimated_change_at_a_relaxed_volume_eV": {"solution_energy": -0.02, "barrier": 0.01}, "at_the_top": {"neighbours": {"O": {"count": 3, "shortest_Å": 1.53, "mean_Å": 1.54}, "Ta": {"count": 4, "shortest_Å": 2.45, "mean_Å": 2.71}}, "charge_e": null, "moment_μB": 0.0, "cell's_moment_μB": 0.3, "atoms_near": "O -0.42 -1.46 0.18; O -0.18 0.97 1.19; O 1.43 0.21 -0.58; N -0.96 0.19 -2.15; Ta 0.91 -1.50 -1.72; O -2.52 0.06 0.55; Ta -1.33 -0.82 2.08; Ta 1.20 1.95 -1.44; O 1.89 0.00 2.23; O -1.39 2.53 -0.80; Ta -1.72 2.31 1.16; O 1.96 2.56 0.40; Ta 1.22 2.05 2.21; Ta -2.85 -1.84 -0.24"}, "moving_most_across_the_top": "the guest", "at_the_end": {"neighbours": {"O": {"count": 4, "shortest_Å": 1.56, "mean_Å": 1.61}, "Ta": {"count": 5, "shortest_Å": 2.62, "mean_Å": 2.85}}, "charge_e": null, "moment_μB": 0.0}, "jump_Å": 4.04, "neighbours_left_behind": 8, "other_atoms_that_moved_over_1_Å": [], "band": [[0.0, 0.0], [0.2, 0.35], [0.9, 0.6], [1.5, 0.98], [1.6, 0.85], [1.7, 1.08], [1.6, 0.99], [2.0, 1.08], [2.8, 1.53], [3.6, 0.91], [4.0, 0.25]], "other_bands'_tops_eV": ["1.53", "1.68 (unfinished)", "2.18 (unfinished)", "2.99 (unfinished)"], "moved_with_spin": false, "rise_in_the_cell's_pressure_from_start_to_top_GPa": -0.22}}, {"cell": 1, "solution_energy_eV": {"r²SCAN": -2.44, "PBEsol": -2.38, "RPBE": -1.87}, "barrier_eV": {"r²SCAN": 2.29, "PBEsol": 2.14, "RPBE": 2.15}, "top_over_the_element_eV": {"r²SCAN": -0.15, "PBEsol": -0.24, "RPBE": 0.28}, "end_over_start_eV": {"r²SCAN": 1.82, "PBEsol": 1.69, "RPBE": 1.67}, "log10_of_the_hop's_rate_per_s": {"100 °C": {"r²SCAN": -18.0, "PBEsol": -16.1, "RPBE": -16.2, "spread": 1.9}, "400 °C": {"r²SCAN": -4.0, "PBEsol": -2.9, "RPBE": -3.0, "spread": 1.1}}, "in_r²SCAN": {"start's_distance_from_the_void_Å": 3.4, "at_the_start": {"neighbours": {"O": {"count": 4, "shortest_Å": 1.61, "mean_Å": 1.63}, "Ta": {"count": 2, "shortest_Å": 2.71, "mean_Å": 2.77}}, "charge_e": null, "moment_μB": 0.0, "atoms_near": "O 1.30 0.95 0.05; O 0.40 -1.26 -0.92; O -1.11 1.05 -0.56; O -0.47 -0.34 1.58; Ta 0.02 2.70 0.30; Ta -0.01 -2.82 0.27; O 0.65 1.43 -2.48; O -3.02 0.00 0.89; N 0.45 2.11 2.29; N -1.95 -2.58 0.58; N 1.45 -2.51 1.57; Ta -2.03 -0.45 2.63; Ta -2.66 2.08 0.47; Ta -1.51 1.74 -2.52; Ta 2.64 1.61 -1.46; Ta 2.66 1.74 1.37; Ta 1.74 -2.13 -2.15"}, "host_atoms_displaced_over_1_Å_at_the_start": {}, "rise_in_the_cell's_pressure_on_insertion_GPa": -0.07, "estimated_change_at_a_relaxed_volume_eV": {"solution_energy": 0.0, "barrier": 0.0}, "at_the_top": {"neighbours": {"O": {"count": 2, "shortest_Å": 1.48, "mean_Å": 1.49}, "Ta": {"count": 3, "shortest_Å": 2.9, "mean_Å": 2.99}}, "charge_e": null, "moment_μB": 0.0, "atoms_near": "O 1.29 -0.28 0.67; O -0.95 0.64 -0.97; O -0.28 -2.35 0.04; O -0.23 2.13 1.29; O 1.20 0.59 -2.51; Ta 1.00 -1.72 2.11; Ta -0.52 2.88 -0.57; N -0.94 -1.46 2.49; O 1.64 2.50 -0.61; Ta 2.84 -1.13 -0.33; Ta -2.63 -0.59 1.82; Ta -0.70 0.64 -3.14; N 1.70 -2.46 -1.41; O -0.02 -1.40 -3.05; O -2.11 -1.92 -1.78; Ta -3.20 0.91 -1.06; Ta -0.38 -2.98 -1.89"}, "moving_most_across_the_top": "the guest", "at_the_end": {"neighbours": {"O": {"count": 3, "shortest_Å": 1.56, "mean_Å": 1.59}, "Ta": {"count": 3, "shortest_Å": 2.82, "mean_Å": 2.94}}, "charge_e": null, "moment_μB": 0.0}, "jump_Å": 2.94, "neighbours_left_behind": 4, "other_atoms_that_moved_over_1_Å": [], "band": [[0.0, 0.0], [0.6, 0.26], [1.1, 0.21], [1.6, 1.32], [1.8, 1.38], [2.4, 2.23], [2.9, 1.79]], "other_bands'_tops_eV": ["2.23", "1.88 (to no well)", "1.93 (to no well)", "2.57 (unfinished)"], "moved_with_spin": false, "rise_in_the_cell's_pressure_from_start_to_top_GPa": -0.24}}, {"cell": 2, "solution_energy_eV": {"r²SCAN": -1.15, "PBEsol": -1.28, "RPBE": -0.83}, "barrier_eV": {"r²SCAN": 0.6, "PBEsol": 0.78, "RPBE": 0.74}, "top_over_the_element_eV": {"r²SCAN": -0.55, "PBEsol": -0.5, "RPBE": -0.09}, "end_over_start_eV": {"r²SCAN": 0.39, "PBEsol": 0.71, "RPBE": 0.57}, "log10_of_the_hop's_rate_per_s": {"100 °C": {"r²SCAN": 4.8, "PBEsol": 2.4, "RPBE": 2.9, "spread": 2.4}, "400 °C": {"r²SCAN": 8.7, "PBEsol": 7.3, "RPBE": 7.6, "spread": 1.4}}, "in_r²SCAN": {"start's_distance_from_the_void_Å": 2.4, "at_the_start": {"neighbours": {"N": {"count": 2, "shortest_Å": 1.68, "mean_Å": 1.7}, "O": {"count": 2, "shortest_Å": 1.66, "mean_Å": 1.68}, "Ta": {"count": 5, "shortest_Å": 2.62, "mean_Å": 2.74}}, "charge_e": null, "moment_μB": 0.0, "atoms_near": "O 0.65 -1.03 -1.13; N 0.40 1.63 -0.20; O -0.02 -0.17 1.69; N -1.64 0.09 -0.48; O -1.51 -2.05 0.54; Ta 1.81 0.74 -1.75; Ta -2.13 -0.28 1.59; Ta -1.46 -1.75 -1.53; Ta 0.00 1.88 2.10; Ta -1.60 2.24 -0.66; O 2.90 0.60 -0.07; N 0.52 1.76 -2.98; N -1.00 -0.76 -3.35"}, "host_atoms_displaced_over_1_Å_at_the_start": {}, "rise_in_the_cell's_pressure_on_insertion_GPa": -0.09, "estimated_change_at_a_relaxed_volume_eV": {"solution_energy": 0.0, "barrier": 0.0}, "at_the_top": {"neighbours": {"O": {"count": 3, "shortest_Å": 1.61, "mean_Å": 1.61}, "Ta": {"count": 2, "shortest_Å": 2.71, "mean_Å": 2.73}}, "charge_e": null, "moment_μB": 0.0, "atoms_near": "O -0.11 1.07 1.19; O 0.44 0.13 -1.54; O -1.49 -0.61 -0.01; O 0.22 -2.22 0.86; N -1.95 1.46 -1.05; Ta -1.68 -0.34 -2.10; Ta -2.30 1.11 1.03; O -1.59 -0.59 2.39; O 2.91 -0.19 0.85; O -1.02 -2.24 -1.80; Ta -1.84 -2.26 1.14; N 0.20 3.07 -0.75; Ta 1.47 2.00 -2.19; O 2.62 1.96 -0.56; Ta -0.18 0.61 3.33; O 1.14 -1.00 3.10; Ta -0.15 3.15 1.50; Ta 1.90 -0.89 -2.84"}, "moving_most_across_the_top": "the guest", "at_the_end": {"neighbours": {"O": {"count": 3, "shortest_Å": 1.56, "mean_Å": 1.59}, "Ta": {"count": 3, "shortest_Å": 3.0, "mean_Å": 3.06}}, "charge_e": null, "moment_μB": 0.0}, "jump_Å": 2.13, "neighbours_left_behind": 8, "other_atoms_that_moved_over_1_Å": ["O 1.6"], "band": [[0.0, 0.0], [0.6, 0.51], [0.9, 0.55], [1.4, 0.6], [1.8, 0.48], [1.6, 0.43], [1.5, 0.22], [1.6, 0.29], [1.9, 0.29], [2.1, 0.31]], "band's_warnings": ["neb_end_point"], "other_bands'_tops_eV": ["0.66", "0.82", "0.84", "0.73 (unfinished)", "0.88 (unfinished)"], "moved_with_spin": false, "rise_in_the_cell's_pressure_from_start_to_top_GPa": -0.49}}, {"cell": 2, "solution_energy_eV": {"r²SCAN": 0.24, "PBEsol": 0.23, "RPBE": 0.38}, "barrier_eV": {"r²SCAN": 0.56, "PBEsol": 0.4, "RPBE": 0.55}, "top_over_the_element_eV": {"r²SCAN": 0.81, "PBEsol": 0.63, "RPBE": 0.93}, "end_over_start_eV": {"r²SCAN": -0.66, "PBEsol": -0.94, "RPBE": -0.39}, "log10_of_the_hop's_rate_per_s": {"100 °C": {"r²SCAN": 5.3, "PBEsol": 7.5, "RPBE": 5.4, "spread": 2.2}, "400 °C": {"r²SCAN": 8.9, "PBEsol": 10.2, "RPBE": 9.0, "spread": 1.3}}, "in_r²SCAN": {"start's_distance_from_the_void_Å": 0.7, "at_the_start": {"neighbours": {"N": {"count": 1, "shortest_Å": 1.78, "mean_Å": 1.78}, "O": {"count": 3, "shortest_Å": 1.6, "mean_Å": 1.61}, "Ta": {"count": 5, "shortest_Å": 2.55, "mean_Å": 2.77}}, "charge_e": null, "moment_μB": 0.0, "atoms_near": "O -1.03 -1.19 0.25; O 1.07 -0.52 -1.09; O 0.76 0.11 1.43; N -0.80 1.33 -0.88; Ta 1.24 1.65 -1.49; Ta -2.61 0.52 -0.33; Ta 0.58 -2.63 -0.36; N 1.16 2.44 0.81; Ta -0.25 -1.57 2.36; Ta 0.12 1.76 2.52; Ta 0.42 -0.79 -3.02; Ta 2.75 1.12 1.28; Ta -2.19 -2.21 -1.19; O -1.41 0.10 3.03; O 3.26 -0.68 0.31; Ta -0.35 3.46 -0.23; N -1.38 2.79 1.59; N 3.13 1.47 -0.77"}, "host_atoms_displaced_over_1_Å_at_the_start": {}, "rise_in_the_cell's_pressure_on_insertion_GPa": 0.71, "estimated_change_at_a_relaxed_volume_eV": {"solution_energy": -0.01, "barrier": 0.01}, "at_the_top": {"neighbours": {"N": {"count": 1, "shortest_Å": 1.69, "mean_Å": 1.69}, "O": {"count": 2, "shortest_Å": 1.54, "mean_Å": 1.57}, "Ta": {"count": 5, "shortest_Å": 2.53, "mean_Å": 2.58}}, "charge_e": null, "moment_μB": 0.0, "atoms_near": "O -0.20 -0.93 1.21; O 1.52 -0.29 -0.42; N -0.53 1.60 -0.15; Ta 1.54 1.88 -0.69; Ta -2.36 0.91 0.35; Ta 0.83 -0.56 -2.36; Ta -1.78 -1.85 0.18; Ta 1.09 -2.43 0.45; Ta -0.67 2.09 -2.28; O 1.48 0.24 2.85; O -2.71 -0.40 1.73; N -1.12 0.22 -3.09; N 1.45 2.50 1.58; Ta 0.22 -1.45 3.11"}, "moving_most_across_the_top": "Ta, 2.6 Å from the guest", "at_the_end": {"neighbours": {"N": {"count": 2, "shortest_Å": 1.69, "mean_Å": 1.86}, "O": {"count": 1, "shortest_Å": 1.63, "mean_Å": 1.63}, "Ta": {"count": 7, "shortest_Å": 2.61, "mean_Å": 2.78}}, "charge_e": null, "moment_μB": 0.0}, "jump_Å": 2.37, "neighbours_left_behind": 5, "other_atoms_that_moved_over_1_Å": ["O 1.1"], "band": [[0.0, 0.0], [0.7, 0.3], [0.8, 0.24], [0.9, 0.61], [1.1, 0.4], [1.2, 0.0], [1.3, 0.28], [1.4, 0.19], [1.5, -0.3], [2.2, -0.59], [2.4, -0.63]], "band's_warnings": ["neb_end_point"], "other_bands'_tops_eV": ["0.91", "1.09", "0.92 (unfinished)", "2.17 (unfinished)"], "moved_with_spin": false, "rise_in_the_cell's_pressure_from_start_to_top_GPa": -0.99}}, {"cell": 3, "solution_energy_eV": {"r²SCAN": -0.89, "PBEsol": -1.02, "RPBE": -0.55}, "barrier_eV": {"r²SCAN": 0.76, "PBEsol": 0.76, "RPBE": 0.78}, "top_over_the_element_eV": {"r²SCAN": -0.13, "PBEsol": -0.26, "RPBE": 0.24}, "end_over_start_eV": {"r²SCAN": 0.53, "PBEsol": 0.61, "RPBE": 0.49}, "log10_of_the_hop's_rate_per_s": {"100 °C": {"r²SCAN": 2.6, "PBEsol": 2.7, "RPBE": 2.3, "spread": 0.4}, "400 °C": {"r²SCAN": 7.4, "PBEsol": 7.5, "RPBE": 7.3, "spread": 0.2}}, "in_r²SCAN": {"start's_distance_from_the_void_Å": 2.5, "at_the_start": {"neighbours": {"N": {"count": 2, "shortest_Å": 1.7, "mean_Å": 1.7}, "O": {"count": 1, "shortest_Å": 1.55, "mean_Å": 1.55}, "Ta": {"count": 4, "shortest_Å": 2.64, "mean_Å": 2.88}}, "charge_e": null, "moment_μB": 0.0, "atoms_near": "O 0.77 -0.93 -0.97; N -0.29 0.23 1.66; N -0.76 1.26 -0.85; Ta -1.86 1.60 0.98; Ta 1.22 1.76 1.83; O 2.69 0.83 0.63; N -2.36 -1.40 -0.99; Ta 0.27 1.34 -2.70; Ta -0.71 -1.94 -2.23; O 2.09 1.18 -1.98; Ta -2.60 0.42 -2.09; Ta 2.50 -0.93 -2.16; Ta -0.32 3.44 -0.50; O -0.73 -3.40 0.32; Ta -1.46 -0.73 3.14; N 1.56 3.20 0.10; N -1.03 -0.23 -3.40"}, "host_atoms_displaced_over_1_Å_at_the_start": {}, "rise_in_the_cell's_pressure_on_insertion_GPa": -1.14, "estimated_change_at_a_relaxed_volume_eV": {"solution_energy": -0.03, "barrier": 0.0}, "at_the_top": {"neighbours": {"N": {"count": 1, "shortest_Å": 1.87, "mean_Å": 1.87}, "O": {"count": 2, "shortest_Å": 1.57, "mean_Å": 1.62}, "Ta": {"count": 2, "shortest_Å": 2.7, "mean_Å": 2.71}}, "charge_e": null, "moment_μB": 0.0, "atoms_near": "O 0.25 -0.85 -1.30; O 1.44 0.45 0.71; N -1.40 1.06 -0.63; N -1.10 0.06 1.92; O 1.41 1.48 -1.56; Ta -0.32 1.07 -2.46; Ta 0.41 1.65 2.12; Ta -2.64 1.30 1.05; N 0.59 3.05 0.37; Ta 2.05 -1.35 -2.31; Ta -1.78 -2.14 -1.95; Ta 2.47 2.43 -0.02; Ta -1.26 3.29 -0.32; N -1.77 -0.42 -3.07"}, "moving_most_across_the_top": "the guest", "at_the_end": {"neighbours": {"O": {"count": 3, "shortest_Å": 1.5, "mean_Å": 1.53}, "Ta": {"count": 4, "shortest_Å": 2.59, "mean_Å": 2.85}}, "charge_e": null, "moment_μB": 0.0}, "jump_Å": 2.14, "neighbours_left_behind": 4, "other_atoms_that_moved_over_1_Å": [], "band": [[0.0, 0.0], [0.1, 0.05], [0.3, 0.16], [0.8, 0.5], [1.0], [1.5, 0.58], [2.1, 0.38]], "other_bands'_tops_eV": ["1.29", "1.07 (unfinished)", "1.15 (unfinished)", "1.24 (unfinished)", "2.02 (unfinished)"], "moved_with_spin": false, "rise_in_the_cell's_pressure_from_start_to_top_GPa": 0.09}}, {"cell": 3, "solution_energy_eV": {"r²SCAN": -0.39, "PBEsol": -0.48, "RPBE": -0.09}, "barrier_eV": {"r²SCAN": 0.64, "PBEsol": 0.59, "RPBE": 0.64}, "top_over_the_element_eV": {"r²SCAN": 0.25, "PBEsol": 0.11, "RPBE": 0.55}, "end_over_start_eV": {"r²SCAN": 0.45, "PBEsol": 0.38, "RPBE": 0.37}, "log10_of_the_hop's_rate_per_s": {"100 °C": {"r²SCAN": 4.3, "PBEsol": 4.9, "RPBE": 4.2, "spread": 0.7}, "400 °C": {"r²SCAN": 8.4, "PBEsol": 8.7, "RPBE": 8.3, "spread": 0.4}}, "in_r²SCAN": {"start's_distance_from_the_void_Å": 2.3, "at_the_start": {"neighbours": {"N": {"count": 1, "shortest_Å": 1.68, "mean_Å": 1.68}, "O": {"count": 2, "shortest_Å": 1.57, "mean_Å": 1.58}, "Ta": {"count": 4, "shortest_Å": 2.64, "mean_Å": 2.85}}, "charge_e": null, "moment_μB": 0.0, "atoms_near": "O 0.45 -0.73 1.31; O 1.23 -0.38 -0.92; N -1.01 1.32 -0.25; O 1.93 1.70 0.27; Ta 2.50 -0.34 0.78; Ta -0.55 1.13 -2.36; N -2.02 -0.33 -2.02; Ta 0.18 2.98 0.18; N -2.41 -1.49 1.02; Ta -1.06 -1.22 2.63; N -1.15 1.09 2.79; Ta -2.47 1.77 1.34; Ta 1.26 -2.87 1.66; O 0.99 0.22 -3.41; Ta 2.68 0.02 -2.33"}, "host_atoms_displaced_over_1_Å_at_the_start": {}, "rise_in_the_cell's_pressure_on_insertion_GPa": -0.09, "estimated_change_at_a_relaxed_volume_eV": {"solution_energy": 0.0, "barrier": 0.0}, "at_the_top": {"neighbours": {"N": {"count": 2, "shortest_Å": 1.64, "mean_Å": 1.86}, "O": {"count": 1, "shortest_Å": 1.59, "mean_Å": 1.59}, "Ta": {"count": 3, "shortest_Å": 2.47, "mean_Å": 2.72}}, "charge_e": null, "moment_μB": 0.0, "atoms_near": "O 1.18 -0.92 0.54; N -0.38 1.24 -1.01; N -0.44 0.85 1.83; N -1.54 -1.45 0.20; Ta -0.28 -1.47 1.96; Ta -1.88 1.75 0.59; O 2.10 -0.55 -1.78; Ta 0.90 2.84 -0.64; O 2.64 1.58 -0.58; Ta 3.15 -0.44 -0.13; N -1.29 -0.49 -2.87; Ta 0.21 0.93 -3.07; Ta -2.48 -1.55 -1.67"}, "moving_most_across_the_top": "the guest", "at_the_end": {"neighbours": {"N": {"count": 1, "shortest_Å": 1.65, "mean_Å": 1.65}, "O": {"count": 1, "shortest_Å": 1.62, "mean_Å": 1.62}, "Ta": {"count": 5, "shortest_Å": 2.45, "mean_Å": 2.67}}, "charge_e": null, "moment_μB": 0.0}, "jump_Å": 2.63, "neighbours_left_behind": 4, "other_atoms_that_moved_over_1_Å": [], "band": [[0.0, 0.0], [0.8, 0.44], [1.1, 0.72], [1.5, 0.32], [1.6, 0.34], [2.1, 0.5], [2.6, 0.42]], "band's_warnings": ["neb_end_point"], "other_bands'_tops_eV": ["0.72", "1.07", "1.07 (unfinished)", "1.11 (unfinished)"], "moved_with_spin": false, "rise_in_the_cell's_pressure_from_start_to_top_GPa": -0.39}}], "run_times": ["a search for paths on the learned potential PET-MAD-S 1.6 (113 atoms): 2,463 s on 16 vCPUs (Intel Xeon).", "r²SCAN relaxations and elastic bands in our DFT code, for a guest in a void, 13 runs (113 atoms): 50 to 143 s each on one H100.", "searches for saddles and their ends with a learned potential, and not DFT, 6 runs (113 atoms): 33 to 77 s each on one shared H100.", "a search for paths on the learned potential PET-MAD-S 1.6 (113 atoms): 1,553 s on 4 vCPUs (Intel Xeon).", "searches for lower electronic states, and single points in r²SCAN, PBEsol and RPBE, in our DFT code, 7 runs (112 to 113 atoms): 52 to 193 s each on one H100.", "r²SCAN relaxation of an element's crystal in our DFT code (2 atoms): 9 s on 8 vCPUs (AMD EPYC 9755).", "PBEsol relaxation of an element's crystal in our DFT code (2 atoms): 7 s on 8 vCPUs (AMD EPYC 9755).", "RPBE relaxation of an element's crystal in our DFT code (2 atoms): 7 s on 8 vCPUs (AMD EPYC 9755).", "searches for lower electronic states, and single points in r²SCAN, PBEsol and RPBE, in our DFT code, 2 runs (112 atoms): 53 to 59 s each on one H200."]}